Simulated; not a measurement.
{"formula": "Ti5In2Sb", "space_group": "I4/mmm", "property": "plasma frequency and Fermi velocity", "method": {"name": "r²SCAN", "program": "The DFT code and BoltzTraP2 26.3.1", "known_error": "In our tests on 28 metals, its plasma frequencies missed the measured ones by 13% in the median and were mostly too high, most of all in the magnets Fe and FeSn, at 1.7 and 2.6 times the measured."}, "notes": ["BoltzTraP2 interpolated the bands from 918 irreducible k-points. The sums over the Fermi surface are at 300 K, without spin–orbit coupling. The plasma frequency is Drude's, unscreened. All electrons are taken to have one mean free path λ, which isn't calculated. Correlations that make electrons heavier are left out."], "structure": {"cell": {"a": 4.168, "c": 16.857}, "sites": [["Ti", "2a", 0, 0, 0], ["Ti", "8g", 0, 0.5, 0.1199], ["In", "4e", 0, 0, 0.2486], ["Sb", "2b", 0, 0, 0.5]], "relaxed_in": "r²SCAN", "starting_structure": "a calculated one from the Alexandria database"}, "values": {"plasma_frequency_eV": 2.52, "rms_fermi_velocity_1e5_m_per_s": 2.28, "resistivity_times_mean_free_path_1e-16_ohm_m2": 19.1, "lowest_plasma_frequency_eV": 1.76, "highest_plasma_frequency_eV": 2.82, "resistivity_times_mean_free_path_along_best_axis_1e-16_ohm_m2": 15.3, "resistivity_times_mean_free_path_along_worst_axis_1e-16_ohm_m2": 38.2}, "ground_state": {"method": "r²SCAN", "program": "dft", "energy_above_hull_meV_per_atom": 12, "magnetic_order": "none"}, "notes_on_the_results": {"notes": ["The plasma frequency is 2.82 eV in the ab plane and 1.76 along c, with a root mean square of 2.52. On their own k-mesh, these sums have 0.86 states per eV and atom at the Fermi level.", "The resistivity times λ is 15.3 × 10⁻¹⁶ Ω m² in the ab plane and 38.2 along c, with a harmonic mean of 19.1."]}, "run_times": {"this_property": ["r²SCAN single point with band energies (8 atoms, 400 k-points, bands at 60 k-points): 11 s on 4 vCPUs (AMD EPYC).", "r²SCAN single point with band energies, 6 runs (8 atoms, 400 k-points): from 7 s (bands at 157 k-points) to 15 s (bands at 335 k-points) on 16 vCPUs (AMD EPYC), summing to 67 s.", "BoltzTraP2, band interpolation and Boltzmann transport, 4 runs (8 atoms): from 4 s (6 bands, 60 irreducible k-points) to 11 s (7 bands, 918 irreducible k-points) on 4 vCPUs (Intel Xeon), summing to 23 s.", "Together these used 20 vCPU-minutes."]}}